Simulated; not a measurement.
{"formula": "AgCuPd2F8", "space_group": "C2/m", "property": "electric field gradients and quadrupole couplings", "method": {"name": "r²SCAN+U (U = 3 eV on Cu)", "program": "dft", "known_error": "In our tests on 74 crystals, none a known magnet or with a U, 83 quadrupole couplings lay typically 10% from the measured ones, but small ones can be far off, and in four salts with nearly degenerate d orbitals Fe's Mössbauer splittings were mostly 1.6 to 3 times too large."}, "notes": ["The gradients are for atoms at rest. Vzz is the tensor's principal value of largest size. A coupling is the size of eQVzz/h, for the isotope's tabulated quadrupole moment Q (Stone, IAEA, INDC(NDS)-0833, 2021). A site's number counts its element's sites in the structure's order.", "The gradients are those of the magnetic state, whose order, uneven filling of the orbitals or slight distortion can give a site a gradient or an asymmetry that the structure's symmetry forbids. Where it makes a site's atoms differ, the largest is given. An NQR line leaves out the hyperfine field of that order, which would split it.", "The remaining notes are on the crystal's structure and ground state.", "r²SCAN+U can choose the wrong magnetic order, or give one to a crystal that really has none."], "caution": "Some of these results are doubtful; see the notes after them.", "values": {"sites": {"Ag": {"Vzz_1e21_V_per_m2": 3.89, "asymmetry": 0.29}, "Cu": {"Vzz_1e21_V_per_m2": 26.9, "asymmetry": 0.15, "Vzz_axis": "towards a neighbouring F", "isotope": "63Cu", "quadrupole_coupling_size_MHz": 143, "highest_NQR_line_MHz": 71.9}, "Pd": {"Vzz_1e21_V_per_m2": null}, "F1": {"Vzz_1e21_V_per_m2": 14.2, "asymmetry": 0.75}, "F2": {"Vzz_1e21_V_per_m2": 16.7, "asymmetry": 0.5}, "F3": {"Vzz_1e21_V_per_m2": 15.1, "asymmetry": 0.55}}}, "structure": {"cell": {"a": 6.843, "b": 6.615, "c": 7.22, "beta": 95.49}, "sites": [["Ag", "2a", 0, 0, 0], ["Cu", "2c", 0, 0, 0.5], ["Pd", "4i", 0.4836, 0, 0.7369], ["F", "4i", 0.2784, 0, 0.5193], ["F", "4i", 0.3242, 0, 0.0442], ["F", "8j", 0.0077, 0.2018, 0.2747]], "relaxed_in": "r²SCAN+U (U = 3 eV on Cu)", "starting_structure": "a calculated one from the Alexandria database"}, "ground_state": {"method": "r²SCAN+U", "program": "dft", "energy_above_hull_meV_per_atom": 72, "magnetic_order": "ferrimagnetic", "kind_of_order_is_decided_in_this_method": false}, "notes_on_the_results": {"notes": ["In 10²¹ V/m², Vzz comes out as −20.9 (asymmetry 0.09) at Pd. That isn't given as a value, since it's what is left of large parts that cancel, on which our codes have disagreed.", "By Löwdin's projections, Cu's d orbitals hold 9.15 electrons, and dxy + dx²−y² − (dxz + dyz)/2 − dz² is +0.78, with z along the axis of Vzz. These counts move charge from anions to cations, so they compare only between sites with like neighbours, and to about 0.03 electron. A positive imbalance makes Vzz more positive, but uneven p orbitals, which aren't counted, often outweigh it.", "At Ag, F1, F2 and F3, a coarser mesh of k-points may change the gradient by up to a quarter, or by 0.04 × 10²¹ V/m² where it is small.", "The remaining notes are on the crystal's structure and ground state.", "The magnetic order is undecided, since the lowest states are too close to rank with confidence.", "The electrons with a U may settle in several states, and this is the lowest that a search found in this cell.", "The crystal comes out as a metal with its U, which suits insulators: a U favours moments, and an order of charges or orbitals that would open a gap can be missed."]}, "run_times": {"this_property": ["r²SCAN+U single point with electric field gradients, 2 runs (12 atoms, spin-polarised): 71 s (605 k-points) and 1.7 min (1,176 k-points) on 16 vCPUs (AMD EPYC).", "r²SCAN+U single point (12 atoms, 576 k-points, spin-polarised): 68 s on 16 vCPUs (AMD EPYC).", "Together these used 64 vCPU-minutes."]}}